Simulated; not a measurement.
{"formula": "MnC12N4H8Se2Cl2", "space_group": "P-1", "property": "Bader charges", "method": {"name": "r²SCAN+rVV10, with Bader's analysis of the density", "program": "our DFT code", "known_error": "In our tests on over 100 crystals, our DFT code's and VASP's mean charges of an element differed by 0.01 e in the median, and by about 0.3 e at most, in perchlorates, where our DFT code's match a calculation with all the electrons."}, "notes": ["Sites are numbered by element in the order of the structure's list, and are given only where an element's atoms differ by 0.05 e or more.", "A Bader charge is not an oxidation state: in a salt it's usually smaller, and in an alloy it also counts how the atoms share the space.", "Our own script averages the atoms' charges, and gives any maximum of the density on a bond between two like atoms of a non-metal or metalloid to those atoms.", "The remaining notes are on the crystal's structure and ground state.", "Without a U, the gap in r²SCAN+rVV10 of a compound with moments on an open d shell can be several times too narrow.", "r²SCAN+rVV10 can choose the wrong magnetic order, or give one to a crystal that really has none."], "structure": {"cell": {"a": 3.693, "b": 9.228, "c": 10.59, "alpha": 79.65, "beta": 82.22, "gamma": 82.74}, "sites": [["Mn", "1a", 0, 0, 0], ["C", "2i", 0.0635, 0.5066, 0.6842], ["C", "2i", 0.0593, 0.3545, 0.1363], ["C", "2i", 0.0739, 0.4803, 0.1858], ["C", "2i", 0.0934, 0.7675, 0.7821], ["C", "2i", 0.2078, 0.6217, 0.6015], ["C", "2i", 0.2217, 0.7556, 0.6482], ["N", "2i", 0.1335, 0.8967, 0.8161], ["N", "2i", 0.3535, 0.8744, 0.5759], ["H", "2i", 0.0519, 0.4023, 0.652], ["H", "2i", 0.1672, 0.3452, 0.0377], ["H", "2i", 0.195, 0.5737, 0.1255], ["H", "2i", 0.3136, 0.6145, 0.502], ["Se", "2i", 0.3326, 0.0133, 0.6742], ["Cl", "2i", 0.4911, 0.1687, 0.8959]], "relaxed_in": "r²SCAN+rVV10", "starting_structure": "a measured one from the Crystallography Open Database"}, "values": {"mean_charges_e": {"Mn": 1.46, "C": 0.17, "N": -1.21, "H": 0.08, "Se": 1.1, "Cl": -0.74}, "charges_of_unlike_sites_e": {"C1": -0.02, "C2": -0.02, "C3": -0.03, "C4": 0.54, "C5": -0.02, "C6": 0.57, "N1": -1.24, "N2": -1.17, "H1": 0.05, "H2": 0.11, "H3": 0.09, "H4": 0.07}, "mean_basin_volumes_Å3": {"Mn": 11.1, "C": 10.1, "N": 14.4, "H": 6.5, "Se": 23.3, "Cl": 29.7}}, "ground_state": {"method": "r²SCAN+rVV10", "program": "our DFT code", "energy_above_hull_meV_per_atom": 302, "magnetic_order": "antiferromagnetic"}, "run_times": {"this_property": ["Our DFT code, r²SCAN+rVV10 single point with Bader charges (58 atoms, 60 k-points, spin-polarised): 73 s on 16 vCPUs (AMD EPYC)."]}}